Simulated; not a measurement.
{"formula": "CdS", "space_group": "P6_3mc", "property": "the optical frequencies, with the atoms that move in each", "method": {"name": "lattice dynamics at Γ, starting from the crystal as relaxed in BEEF-vdW", "program": "VASP 6.6.1", "run_in": "BEEF-vdW", "as_run": ["VASP calculated the vibrations at Γ from displacements in BEEF-vdW, for the relaxed crystal."], "in_general": "The harmonic frequencies at the zone centre of the primitive cell are calculated in the ground state's own method and magnetic order, for a metal or an insulator. They leave out the longitudinal shift, anharmonicity and the rest of the zone, so they can't show that a crystal is stable. Against 15 or more crystals' measurements, r²SCAN's and HSE06's highest frequency was typically 2 or 3% off, more if soft. Our DFT code gives the force constants, or VASP the forces on displaced atoms, from which our own scripts take them. The scripts impose the crystal's symmetry and the acoustic sum rule, and find the modes."}, "notes": ["VASP calculated the vibrations at Γ from displacements in BEEF-vdW, for the relaxed crystal."], "structure": {"cell": {"a": 4.224, "c": 6.879}, "sites": [["Cd", "2b", "1/3", "2/3", 0], ["S", "2b", "1/3", "2/3", 0.3761]], "relaxed_in": "BEEF-vdW", "starting_structure": "a measured one from the Crystallography Open Database"}, "values": {"lowest_optical_vibration_at_Γ_in_cm⁻¹": 41, "highest_vibration_at_Γ_without_the_longitudinal_shift_in_cm⁻¹": 277}, "notes_on_the_results": {"notes": ["Optical vibrations at Γ in cm⁻¹, each with the element that has the largest share of its kinetic energy: 41 (×2, 84% Cd), 128 (98% Cd), 209 (78% S), 214 (×2, 78% S), 227 (×2, 84% S), 277 (98% S). In a polar crystal these are the transverse frequencies.", "Each element's frequency in cm⁻¹, if one of its atoms moved in every primitive cell, all in step, with the other atoms held, as a root mean square over sites and directions: Cd 106 and S 211. The root mean square of all the frequencies at Γ, with the three acoustic ones as zero, is 167 cm⁻¹."]}, "run_times": {"this_calculation": ["VASP, BEEF-vdW forces in one displaced cell for Γ phonons, 8 runs (4 atoms): from 64 s (320 k-points) to 3.3 min (1,008 k-points) on 16 vCPUs, summing to 16 min."]}}